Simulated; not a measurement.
{"formula": "C20H20S2", "space_group": "P-1", "property": "refractive index and optical absorption", "method": {"name": "r²SCAN+rVV10 by independent particles, moved to HSE06's gap, without excitons, local fields, phonons or spin–orbit coupling", "program": "dft", "known_error": "In our tests on three crystals of molecules or rare-gas atoms the refractive index was 6 to 9% too high, partly because their relaxed cells are denser than the measured ones."}, "notes": ["Local fields, which are strong in a molecule or a molecular ion, would lower the index most along its bonds, and can halve the birefringence.", "The onsets rest on HSE06's gap, which is too narrow in such crystals, and leave out excitons, which lower a real edge and so take back much of that error, or reverse it. In our two tests, that gap lay 0.3 and 0.4 eV above the measured edge of absorption.", "Coordinates of k are in the reciprocal axes of the conventional cell.", "The remaining notes are on the crystal's structure and ground state.", "In a crystal of molecules, the gap in r²SCAN+rVV10 was typically 35 to 45% narrower than by G₀W₀ in our tests."], "values": {"refractive_index_at_long_wavelengths": 1.91, "electronic_permittivity": 3.64, "refractive_index_at_589_nm": 2.01, "refractive_index_at_589_nm_by_polarisation": {"at 40° from a": 1.61, "at 25° from b": 2.02, "at 52° from a": 2.34}, "birefringence_at_long_wavelengths": 0.572, "birefringence_at_589_nm": 0.729, "abbe_number": 10, "onset_of_direct_absorption_at_1_per_μm_eV": 3.38, "onset_above_band_gap_eV": 0.01, "onset_of_direct_absorption_at_10_per_μm_eV": 3.38, "direct_absorption_at_589_nm_per_μm": 0, "efficiency_of_an_ideal_solar_cell_0.5_μm_thick_by_direct_absorption_percent": 1.8}, "structure": {"cell": {"a": 4.493, "b": 7.198, "c": 12.607, "alpha": 77.5, "beta": 84.03, "gamma": 81.85}, "sites": [["C", "2i", 0.0312, 0.1215, 0.1352], ["C", "2i", 0.0954, 0.6859, 0.7281], ["C", "2i", 0.0877, 0.4483, 0.2167], ["C", "2i", 0.1271, 0.8496, 0.7679], ["C", "2i", 0.1491, 0.1322, 0.612], ["C", "2i", 0.2165, 0.2557, 0.0792], ["C", "2i", 0.2466, 0.4216, 0.1185], ["C", "2i", 0.3181, 0.9963, 0.7033], ["C", "2i", 0.3364, 0.2838, 0.5461], ["C", "2i", 0.4432, 0.5367, 0.0452], ["H", "2i", 0.0086, -0.0042, 0.1037], ["H", "2i", 0.0607, 0.8001, 0.3527], ["H", "2i", 0.0802, 0.0476, 0.5584], ["H", "2i", 0.1063, 0.5749, 0.248], ["H", "2i", 0.2217, 0.6644, 0.6526], ["H", "2i", 0.215, 0.3768, 0.4798], ["H", "2i", 0.3884, 0.0797, 0.7572], ["H", "2i", 0.399, 0.3739, 0.5978], ["H", "2i", 0.5246, 0.9245, 0.6681], ["H", "2i", 0.5454, 0.2167, 0.5104], ["S", "2i", 0.4305, 0.2465, 0.9562]], "relaxed_in": "r²SCAN+rVV10", "starting_structure": "a measured one from the Crystallography Open Database"}, "ground_state": {"method": "r²SCAN+rVV10", "program": "dft", "energy_above_hull_meV_per_atom": 103, "magnetic_order": "none"}, "notes_on_the_results": {"notes": ["Every transition is moved up by 0.57 eV, which makes the least direct gap 3.38 eV, as in HSE06. That is also its band gap, to within 0.02 eV.", "The transition across r²SCAN+rVV10's least direct gap, at the zone-boundary point k = (0.5, 0.5, 0), is allowed: its Kane energy 2|p|²/m is 2.60 eV, as a mean over polarisations.", "Some polarisation reaches 1 per μm at 3.38 eV, and at 4.26 eV all of them do, a spread of 0.88 eV. The first polarisation lies at 42° from a and the last at 32° from a, 62° apart.", "Up to 10 eV, the mean ε₂, smoothed by 0.1 eV, has peaks of 3.8 at 3.5 eV, 4.1 at 4.4 eV, 3.0 at 5.2 eV and 2.5 at 5.6 eV.", "The remaining notes are on the crystal's structure and ground state.", "Its volume ends 7% smaller than in the measured structure from which it began. The calculation leaves out thermal and zero-point expansion."]}, "run_times": {"this_property": ["HSE06 single point with band energies (42 atoms, 30 k-points, bands at 7 k-points): 31 s on 16 vCPUs (AMD EPYC).", "r²SCAN+rVV10 single point with independent-particle optics (42 atoms, 48 k-points, 12-point k-mesh for the optics, 154 bands, k·p interpolation between the k-points): 30 s on 16 vCPUs (AMD EPYC).", "r²SCAN+rVV10 single point with independent-particle optics (42 atoms, 48 k-points, 1 k-point for the optics, 58 empty bands): 21 s on 16 vCPUs (AMD EPYC).", "Together these used 22 vCPU-minutes."]}}